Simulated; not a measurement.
{"material": "amorphous SiO₂/largely crystalline HfO₂ with an oxide layer of Tm", "family": "dipole layers between amorphous silica and largely crystalline hafnia", "design": {"dopant": "Tm", "codopant": null, "share": 50}, "added_cations_1e14_per_cm2": {"Tm": 7.26}, "method": "Learned potentials made this structure. NEP89 quenched the two films, and PET-MAD relaxed them, and then, with every mass set to 25 u, melted the middle of the stack at 5000 K, held it at 3200 K for 4.5 ps, cooled it to 1400 K in 9 ps and then to 100 K, and relaxed it. r²SCAN in our DFT code at 500 eV (PAW, Γ point, dipole correction) then relaxed it for up to 12 steps, towards 0.12 eV/Å. Atoms tagged 0 stayed where the potentials put them, and those tagged 2 moved as one body. The undoped stacks' and crystalline oxides' values were calculated beforehand in our DFT code, with the same PAW files. A threshold shift is the vacuum step of a blank, which is the same stack with a layer of HfO₂, less this stack's. The learned potential is poor for open 4f shells, so it melted Lu in place of Tm, and only the DFT relaxation tells the two apart. There Tm is trivalent, with its 4f electrons held in the core, so their levels are left out of the gap.", "check_against_measurements": "This method missed its check: for six elements, differences between mean shifts were 0.32 V off, where 0.25 was allowed and predicting no change gives 0.44. That supports a large change's direction, and not its size. The other quantities are unchecked. No measured shift was compared for Tm.", "limits": "There is no silicon channel, gate metal or fixed charge, and the layer was put at the interface by hand. The potentials have no explicit long-range electrostatics. PET-MAD's energies favour large dipoles more than r²SCAN's do, so it probably exaggerates differences between layers. The slab's free faces can set its gap. The melt's height is fixed by an assumed volume for each oxide, which the added thickness mostly repeats.", "note": "This is one small glass. Its step scatters from glass to glass by 0.6 to 1.2 V, depending on the layer, so only the mean of many is a prediction. A state's shares are as our DFT code divides it among the atoms, and another division would give other shares.", "caution": "Some of these results are doubtful; see the notes after them.", "zero_of_the_shifts": "The blank only adds HfO₂ to HfO₂, which should shift nothing, yet its vacuum step lies 0.26 ± 0.05 V from that of the stack with no layer, for an unknown cause. So the zero of these shifts is unsure by about that much, and those from the blank were mostly more negative than the measured ones.", "threshold_shift_of_all_cells_V": {"mean": -0.266, "standard_error": 0.083, "cells": 126, "mean_from_the_stack_with_no_layer": -0.01}, "r2SCAN": {"vacuum_step_hafnia_less_silica_eV": -1.071, "slab_gap_eV": 4.504, "highest_filled_state_shares": {"O": 0.95, "Si": 0.0, "Hf": 0.04, "Tm": 0.01}, "lowest_empty_state_shares": {"O": 0.4, "Si": 0.0, "Hf": 0.6, "Tm": 0.0}, "threshold_shift_V": -0.784, "largest_force_left_eV_per_angstrom": 0.112, "dopants": {"Tm": {"effective_coordination_number": 5.18, "oxygen_bond_angstrom": 2.213, "share_of_its_oxygens_on_Si": 0.42, "share_of_its_oxygens_on_Hf": 0.58}}, "Si_O_Si_bridges": 43, "oxygens_on_one_Si": 10, "O_O_bonds": 0}, "structure_from_the_learned_potentials": {"cell_angstrom": [10.5, 10.5, 29.0], "elements": "O O O O O O O O O O Si O O Si O Si O Si Si Si O O Si O Si Si O O O O O O O O O Si Si Si Si O O O O Si Si Si Si O O O O O O Si O Si Si Si O Si Si O O O Si O O O O O O O Hf O O Hf O O O Hf Hf O Hf O Hf Hf Hf Hf O Hf O O Hf O O O Hf Hf Hf O O O O O O O O O O O O Hf Hf O Hf Hf O O O Hf O O Hf O O O O O Hf O O O O O O Hf O O Hf O O O O Hf Tm O O Tm Tm O O Tm O Tm Tm Tm O O O O O O Tm O", "tags": "00000010100110011001011100111000000101111111001101010010101110101011111111121122221111221121212211222221111222121122121111112121212212212211222211111111111111111111", "positions_angstrom": [[5.554, 1.892, 6.136], [6.562, 4.452, 5.627], [10.26, 9.547, 7.573], [0.335, 1.472, 8.692], [4.855, 10.169, 7.5], [3.696, 0.195, 5.159], [8.187, 6.394, 12.102], [0.95, 10.071, 5.246], [7.514, 1.65, 13.596], [6.982, 8.707, 7.601], [5.445, 3.518, 6.43], [10.399, 6.6, 17.947], [4.238, 0.48, 11.494], [2.313, 3.588, 6.063], [0.058, 5.784, 7.838], [3.608, 6.669, 9.208], [2.876, 6.17, 12.879], [0.138, 5.9, 6.224], [1.889, 1.726, 8.295], [4.05, 5.628, 11.864], [4.656, 7.613, 8.405], [2.029, 7.067, 9.072], [1.477, 5.38, 13.466], [7.874, 3.348, 9.269], [2.177, 0.62, 5.62], [10.296, 10.442, 8.902], [4.918, 2.929, 15.852], [8.959, 1.987, 11.272], [7.509, 3.919, 12.51], [8.821, 9.131, 5.542], [3.919, 3.954, 5.972], [5.776, 3.847, 8.02], [0.394, 7.495, 5.874], [2.238, 0.575, 7.228], [6.264, 9.827, 5.36], [5.747, 0.072, 11.033], [7.304, 8.705, 5.988], [8.524, 2.579, 12.708], [0.752, 6.034, 9.277], [0.211, 5.529, 12.474], [8.684, 0.54, 9.123], [6.626, 5.413, 10.236], [3.608, 4.198, 11.232], [2.828, 3.95, 9.8], [7.601, 5.665, 6.07], [6.919, 4.729, 8.824], [3.36, 0.219, 12.839], [6.369, 9.839, 12.345], [7.612, 5.646, 7.692], [3.63, 5.067, 8.84], [9.173, 5.46, 5.623], [4.5, 0.145, 14.094], [2.057, 3.175, 7.611], [10.387, 9.056, 6.03], [0.409, 9.882, 10.259], [5.102, 0.3, 6.016], [5.792, 9.549, 13.828], [5.566, 8.991, 8.366], [1.335, 4.628, 9.891], [8.041, 1.826, 9.904], [7.008, 5.333, 11.832], [7.103, 7.134, 5.533], [5.539, 5.529, 12.542], [1.957, 2.213, 5.197], [9.795, 6.738, 11.869], [1.336, 4.87, 5.713], [5.732, 9.446, 9.88], [10.135, 8.137, 12.54], [2.103, 1.186, 13.013], [10.122, 6.649, 10.258], [2.782, 2.294, 9.605], [6.564, 1.351, 10.472], [1.536, 2.901, 18.016], [10.292, 1.739, 18.003], [8.49, 7.043, 20.107], [1.333, 7.152, 22.308], [4.085, 6.796, 10.752], [4.963, 1.626, 20.291], [8.332, 5.786, 23.784], [10.083, 4.487, 23.413], [4.835, 1.902, 22.311], [4.835, 5.783, 23.78], [10.051, 5.585, 19.72], [8.216, 1.736, 20.071], [0.899, 10.096, 16.661], [9.202, 8.307, 18.303], [6.581, 9.735, 23.41], [6.585, 4.49, 23.411], [8.378, 4.669, 19.13], [6.53, 0.265, 19.735], [6.581, 8.263, 22.018], [1.247, 6.808, 20.306], [1.332, 1.901, 22.312], [0.356, 9.576, 18.716], [1.331, 8.592, 23.833], [8.331, 0.534, 23.788], [1.606, 6.015, 16.688], [9.998, 0.626, 19.65], [10.081, 9.737, 23.411], [3.084, 3.012, 22.027], [10.083, 3.013, 22.025], [8.33, 8.592, 23.83], [4.836, 3.343, 23.838], [5.26, 6.667, 17.659], [7.563, 7.312, 17.704], [3.357, 2.091, 18.318], [9.334, 9.487, 16.686], [4.829, 0.533, 23.783], [10.083, 8.262, 22.021], [3.083, 8.264, 22.021], [1.385, 1.49, 20.126], [8.332, 7.151, 22.306], [2.83, 5.76, 19.711], [2.914, 10.04, 18.083], [4.832, 7.151, 22.306], [3.084, 4.487, 23.413], [2.999, 4.674, 17.95], [1.333, 5.782, 23.781], [2.579, 7.131, 18.248], [6.701, 6.068, 19.164], [5.14, 8.076, 14.036], [5.967, 4.331, 18.382], [4.15, 8.345, 18.279], [3.482, 6.101, 15.786], [8.334, 3.344, 23.838], [4.903, 9.116, 16.637], [10.08, 5.734, 21.826], [6.235, 1.071, 17.961], [8.333, 1.9, 22.313], [8.314, 9.761, 19.453], [1.332, 3.34, 23.841], [3.075, 0.485, 21.826], [4.737, 6.74, 20.067], [3.083, 5.736, 21.827], [10.078, 0.484, 21.828], [4.731, 4.781, 16.752], [4.832, 8.591, 23.834], [6.58, 0.485, 21.827], [3.284, 0.67, 19.729], [6.299, 5.342, 15.529], [1.33, 0.532, 23.785], [6.584, 5.735, 21.823], [6.585, 3.014, 22.024], [3.081, 9.738, 23.411], [7.577, 2.874, 18.219], [0.987, 4.062, 16.49], [4.874, 9.576, 19.727], [8.486, 0.565, 15.328], [4.287, 0.924, 16.667], [2.59, 9.258, 12.826], [7.942, 2.489, 16.186], [0.577, 9.95, 12.358], [1.11, 4.286, 19.525], [3.017, 7.792, 14.43], [6.694, 3.378, 14.782], [6.299, 7.539, 15.925], [9.751, 2.887, 13.655], [6.97, 9.593, 14.926], [2.022, 1.314, 16.278], [1.782, 8.519, 16.009], [1.143, 6.357, 14.728], [0.028, 0.275, 14.741], [1.071, 2.34, 14.566], [2.028, 3.953, 13.759]]}, "structure_after_r2SCAN": {"cell_angstrom": [10.5, 10.5, 29.0], "elements": "O O O O O O O O O O Si O O Si O Si O Si Si Si O O Si O Si Si O O O O O O O O O Si Si Si Si O O O O Si Si Si Si O O O O O O Si O Si Si Si O Si Si O O O Si O O O O O O O Hf O O Hf O O O Hf Hf O Hf O Hf Hf Hf Hf O Hf O O Hf O O O Hf Hf Hf O O O O O O O O O O O O Hf Hf O Hf Hf O O O Hf O O Hf O O O O O Hf O O O O O O Hf O O Hf O O O O Hf Tm O O Tm Tm O O Tm O Tm Tm Tm O O O O O O Tm O", "tags": "00000010100110011001011100111000000101111111001101010010101110101011111111121122221111221121212211222221111222121122121111112121212212212211222211111111111111111111", "positions_angstrom": [[5.554, 1.892, 6.136], [6.562, 4.452, 5.627], [10.26, 9.547, 7.573], [0.335, 1.472, 8.692], [4.855, 10.169, 7.5], [3.696, 0.195, 5.159], [8.184, 6.42, 12.072], [0.95, 10.071, 5.246], [7.537, 1.66, 13.534], [6.982, 8.707, 7.601], [5.445, 3.518, 6.43], [10.407, 6.584, 17.884], [4.256, 0.499, 11.456], [2.313, 3.588, 6.063], [0.058, 5.784, 7.838], [3.608, 6.67, 9.198], [2.888, 6.213, 12.852], [0.138, 5.9, 6.224], [1.889, 1.726, 8.295], [4.062, 5.644, 11.85], [4.656, 7.613, 8.405], [2.031, 7.075, 9.061], [1.484, 5.426, 13.417], [7.89, 3.366, 9.249], [2.177, 0.62, 5.62], [10.296, 10.442, 8.902], [4.892, 2.944, 15.798], [8.974, 1.992, 11.227], [7.523, 3.932, 12.449], [8.821, 9.131, 5.542], [3.919, 3.954, 5.972], [5.776, 3.847, 8.02], [0.394, 7.495, 5.874], [2.238, 0.575, 7.228], [6.264, 9.827, 5.36], [5.767, 0.102, 10.995], [7.304, 8.705, 5.988], [8.544, 2.595, 12.657], [0.755, 6.048, 9.272], [0.215, 5.581, 12.438], [8.682, 0.548, 9.091], [6.617, 5.429, 10.218], [3.617, 4.212, 11.227], [2.827, 3.959, 9.801], [7.601, 5.665, 6.07], [6.919, 4.729, 8.824], [3.376, 0.238, 12.796], [6.418, 9.89, 12.303], [7.612, 5.646, 7.692], [3.627, 5.067, 8.831], [9.173, 5.46, 5.623], [4.522, 0.151, 14.048], [2.057, 3.175, 7.611], [10.387, 9.056, 6.03], [0.398, 9.892, 10.263], [5.102, 0.3, 6.016], [5.821, 9.571, 13.77], [5.566, 8.991, 8.366], [1.336, 4.645, 9.893], [8.048, 1.838, 9.866], [7.014, 5.352, 11.8], [7.103, 7.134, 5.533], [5.552, 5.521, 12.529], [1.957, 2.213, 5.197], [9.787, 6.777, 11.835], [1.336, 4.87, 5.713], [5.752, 9.454, 9.872], [10.099, 8.177, 12.522], [2.144, 1.23, 12.984], [10.12, 6.684, 10.232], [2.777, 2.301, 9.602], [6.56, 1.386, 10.423], [1.535, 2.876, 17.953], [10.223, 1.78, 17.971], [8.497, 7.027, 20.039], [1.33, 7.092, 22.248], [4.103, 6.801, 10.734], [4.964, 1.583, 20.227], [8.33, 5.726, 23.724], [10.08, 4.427, 23.353], [4.832, 1.843, 22.251], [4.832, 5.723, 23.72], [10.058, 5.57, 19.657], [8.191, 1.705, 20.016], [0.895, 10.094, 16.611], [9.21, 8.299, 18.239], [6.578, 9.675, 23.35], [6.583, 4.43, 23.351], [8.387, 4.661, 19.061], [6.521, 0.24, 19.669], [6.579, 8.203, 21.958], [1.254, 6.772, 20.243], [1.329, 1.841, 22.253], [0.35, 9.587, 18.648], [1.329, 8.532, 23.774], [8.328, 0.474, 23.728], [1.595, 5.998, 16.633], [9.976, 0.62, 19.594], [10.078, 9.677, 23.351], [3.081, 2.952, 21.967], [10.08, 2.953, 21.965], [8.327, 8.532, 23.77], [4.834, 3.283, 23.778], [5.282, 6.685, 17.588], [7.602, 7.292, 17.614], [3.361, 2.071, 18.279], [9.332, 9.489, 16.62], [4.827, 0.474, 23.723], [10.08, 8.202, 21.961], [3.08, 8.204, 21.961], [1.376, 1.456, 20.06], [8.33, 7.091, 22.246], [2.835, 5.719, 19.652], [2.888, 10.025, 18.028], [4.829, 7.091, 22.247], [3.081, 4.427, 23.353], [3.001, 4.64, 17.883], [1.331, 5.722, 23.722], [2.58, 7.086, 18.188], [6.713, 6.065, 19.089], [5.194, 8.086, 13.932], [5.983, 4.338, 18.296], [4.114, 8.336, 18.176], [3.487, 6.129, 15.747], [8.331, 3.284, 23.778], [4.828, 9.086, 16.507], [10.077, 5.674, 21.766], [6.232, 1.046, 17.886], [8.33, 1.84, 22.253], [8.306, 9.738, 19.382], [1.329, 3.281, 23.781], [3.072, 0.425, 21.767], [4.737, 6.686, 20.01], [3.08, 5.676, 21.767], [10.076, 0.425, 21.768], [4.728, 4.801, 16.696], [4.83, 8.531, 23.774], [6.577, 0.425, 21.767], [3.273, 0.645, 19.666], [6.28, 5.355, 15.456], [1.327, 0.472, 23.725], [6.582, 5.675, 21.764], [6.583, 2.954, 21.964], [3.078, 9.678, 23.352], [7.59, 2.866, 18.148], [0.996, 4.034, 16.411], [4.886, 9.534, 19.619], [8.493, 0.6, 15.292], [4.303, 0.934, 16.606], [2.594, 9.29, 12.802], [7.902, 2.531, 16.096], [0.551, 10.0, 12.382], [1.103, 4.263, 19.455], [3.066, 7.828, 14.415], [6.645, 3.4, 14.676], [6.327, 7.541, 15.856], [9.774, 2.912, 13.592], [6.978, 9.625, 14.89], [2.001, 1.329, 16.267], [1.781, 8.535, 15.966], [1.154, 6.388, 14.689], [0.04, 0.302, 14.673], [1.091, 2.383, 14.536], [2.033, 3.996, 13.694]]}, "notes_on_the_results": {"known_limit": "Where our DFT code holds a lanthanide's 4f shell in the core, it uses pslibrary's PAW files with an added f projector. That projector was set by agreement with VASP, so a repeat in VASP isn't wholly independent. "}, "run_times": ["melt and quench of 2 cells with the learned potential PET-MAD, 64 runs (164 atoms): 2,026 to 4,630 s each on 4 vCPUs (AMD EPYC, Intel Xeon).", "r²SCAN relaxation in our DFT code, 127 runs (164 atoms): 117 to 1,345 s each on 16 vCPUs (AMD EPYC, Intel Xeon).", "HSE06 single point in our DFT code, 4 runs (164 atoms): 503 to 930 s each on 16 vCPUs (AMD EPYC, Intel Xeon)."]}